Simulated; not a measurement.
{"material": "amorphous Si₈₈Zr₁₂ oxynitride with 78% N", "family": "silicate glasses and oxynitrides", "design": {"base": "Si", "second": "Zr", "second_percent": 12, "third": null, "third_percent": 0, "fourth": null, "fourth_percent": 0, "nitrogen": 78}, "nominal_atomic_percent": {"N": 46.02, "O": 12.98, "Si": 36.08, "Zr": 4.92}, "method": "One cell of this glass, which learned potentials quenched from the melt and DFT then relaxed. One cell's values scatter about the glass's. Springs kept the hot anions from pairing. So fast a quench leaves more disorder than a real glass has, and the composition may really crystallise or unmix. VASP then calculated the cells in r²SCAN+rVV10 at one k-point, without spin. A cell counts as relaxed if no force is over 0.15 eV/Å. A learned potential proposes how the ions follow a strain or a field, and directions in which it slides are pinned. That can leave one cell's modulus a fifth too high. The moduli are Voigt's averages, an upper bound. Neighbours are counted within 1.32 times the cation's usual distance to its three nearest anions, and their means are over the cations. The mean bond length averages each kind of bond's median. The formation energy is from the elements' crystals and molecules, whose runs had their own cutoff and k-meshes, with no correction. The electrons' responses are plain r²SCAN's. The spectrum is of independent electrons on a finer mesh, with the empty bands raised by HSE06's shift. Tauc's line is fitted where α is 30,000 to 200,000 per cm, and no gap is given where it ends well below the cells' lowest transitions. The index is at 633 nm, from ε∞ in a finite field, with that spectrum's dispersion.", "check_against_measurements": {"summary": "Against measurements on dense films and bulk glasses of oxides and oxynitrides, this method's mean error, and its root-mean-square error in a change, were: density 1% low and 5% (45 cases); Young's modulus 18% low and 21% (29 cases); index 1% high and 3% (34 cases); dielectric constant κ 3% low and 37% (76 cases); Tauc gap 13% low and 23% (31 cases, and 1 with no value). Over amorphous materials of all sorts, they were 1% high and 2% for 50 bond lengths, and 1% high and 13% for 53 coordination numbers. No formation energy or thermal conductivity was compared.", "properties": {"density": {"bar": "met", "least_change_taken_as_resolved": "12%"}, "Young's modulus": {"bar": "missed, with an error in a change of 21% (23% among films), against a bar of 11% and 64% for predicting no change", "least_change_taken_as_resolved": "26%"}, "refractive index": {"bar": "missed, with an error in a change of 4.1% among films, against a bar of 3.5% and 19% for predicting no change", "least_change_taken_as_resolved": "7%"}, "dielectric constant κ": {"bar": "missed, with an error in a change of 37% (45% among films), against a bar of 15% and 90% for predicting no change", "least_change_taken_as_resolved": "45%"}, "Tauc gap": {"bar": "missed, with an error in a change of 23%, against a bar of 9% and 39% for predicting no change", "least_change_taken_as_resolved": "26%"}, "mean bond length": {"bar": "missed, with an error in a change of 2.7% among films, against a bar of 2% and 22% for predicting no change", "least_change_taken_as_resolved": "4%"}, "mean coordination number": {"bar": "missed, with an error in a change of 13% (15% among films), against a bar of 10% and 69% for predicting no change", "least_change_taken_as_resolved": "17%"}}}, "atoms_in_the_cell": {"N": 46, "O": 13, "Si": 36, "Zr": 5}, "density_g_per_cm3": 3.36, "youngs_modulus_gpa": 202.882, "mean_coordination": 4.171, "mean_bond_length_angstrom": 1.797, "formation_energy_ev_per_atom": -1.478, "bulk_modulus_gpa": 148.932, "shear_modulus_gpa": 79.689, "failures": [], "structure_from_the_learned_potential": {"cubic_cell_side_angstrom": 10.463, "positions_angstrom": {"N": [[1.001, 4.012, 8.638], [10.446, 2.25, 4.41], [7.485, 7.503, 8.275], [0.006, 0.477, 2.381], [5.76, 8.636, 2.31], [6.164, 3.924, 3.639], [9.303, 2.19, 8.087], [3.216, 0.236, 9.421], [1.514, 4.483, 4.174], [7.531, 4.358, 1.142], [2.065, 0.489, 4.477], [0.583, 0.965, 9.919], [5.77, 1.554, 8.49], [6.027, 4.596, 9.393], [8.446, 2.009, 0.394], [3.479, 10.001, 2.223], [7.764, 6.402, 3.013], [2.646, 5.369, 6.593], [0.637, 8.882, 8.807], [8.258, 0.06, 9.327], [3.823, 3.479, 8.183], [1.884, 2.776, 6.252], [5.509, 0.952, 3.438], [10.027, 4.383, 6.272], [4.543, 6.327, 4.979], [9.581, 8.444, 3.276], [4.012, 1.119, 6.284], [3.111, 5.487, 9.57], [5.998, 7.211, 10.319], [2.378, 4.693, 1.709], [5.82, 0.321, 0.474], [4.94, 6.505, 7.882], [1.243, 9.196, 0.826], [1.888, 1.862, 1.883], [4.721, 2.894, 1.324], [3.5, 7.396, 1.164], [5.243, 3.456, 6.038], [1.098, 6.491, 0.111], [9.216, 7.408, 0.572], [0.563, 7.808, 5.716], [8.788, 5.027, 8.335], [2.023, 8.326, 3.394], [4.447, 9.261, 4.751], [9.059, 9.402, 6.827], [7.829, 2.427, 5.636], [1.357, 0.091, 7.154]], "O": [[3.651, 2.924, 3.459], [0.787, 6.505, 7.968], [8.077, 10.011, 1.699], [7.113, 8.044, 5.598], [10.172, 4.005, 1.888], [5.385, 5.983, 2.205], [0.187, 6.367, 2.942], [6.439, 0.148, 6.044], [7.424, 5.121, 5.763], [8.613, 0.28, 4.223], [8.275, 2.509, 2.948], [5.343, 9.26, 8.56], [2.903, 7.834, 6.745]], "Si": [[3.079, 3.092, 1.837], [0.237, 9.207, 7.105], [5.119, 0.284, 5.174], [9.429, 1.338, 9.53], [5.864, 7.735, 8.727], [0.304, 8.04, 10.341], [1.044, 0.521, 1.021], [5.253, 2.584, 2.969], [9.166, 10.019, 2.897], [6.754, 3.691, 5.325], [1.409, 5.592, 9.164], [4.552, 5.014, 8.759], [9.077, 7.14, 2.264], [8.746, 5.555, 6.653], [1.608, 6.825, 6.627], [7.572, 0.304, 0.369], [2.301, 1.065, 6.092], [1.665, 10.38, 8.902], [4.013, 6.662, 6.533], [0.639, 3.554, 5.271], [4.875, 0.197, 9.31], [1.049, 1.368, 3.384], [2.311, 3.818, 7.527], [3.041, 9.63, 3.902], [4.787, 2.35, 7.272], [0.533, 7.829, 4.0], [9.871, 3.769, 7.914], [8.759, 1.897, 4.374], [2.682, 6.024, 0.644], [5.227, 7.384, 1.296], [2.547, 8.663, 1.747], [8.741, 3.242, 1.599], [6.79, 5.132, 2.492], [8.205, 7.896, 6.785], [5.183, 10.238, 2.099], [0.912, 4.836, 2.659]], "Zr": [[3.702, 4.477, 4.831], [7.828, 0.737, 7.294], [5.947, 7.615, 4.14], [7.791, 6.071, 9.846], [6.245, 2.922, 10.317]]}}, "structure_relaxed_by_dft": {"cubic_cell_side_angstrom": 10.466, "positions_angstrom": {"N": [[1.086, 4.011, 8.692], [10.432, 2.205, 4.45], [7.536, 7.473, 8.078], [10.457, 0.472, 2.398], [5.78, 8.647, 2.264], [6.133, 3.955, 3.607], [9.354, 2.198, 8.138], [3.245, 0.2, 9.419], [1.47, 4.47, 4.186], [7.555, 4.385, 1.106], [2.075, 0.473, 4.505], [0.601, 0.938, 9.947], [5.799, 1.564, 8.46], [6.066, 4.603, 9.371], [8.454, 2.009, 0.419], [3.477, 9.986, 2.265], [7.78, 6.378, 3.022], [2.615, 5.38, 6.593], [0.601, 8.886, 8.831], [8.243, 0.081, 9.326], [3.852, 3.487, 8.185], [1.909, 2.769, 6.256], [5.527, 0.948, 3.448], [10.04, 4.323, 6.327], [4.499, 6.334, 4.921], [9.575, 8.449, 3.27], [4.039, 1.083, 6.299], [3.17, 5.512, 9.599], [6.065, 7.249, 10.242], [2.414, 4.7, 1.751], [5.811, 0.341, 0.46], [4.93, 6.51, 7.818], [1.248, 9.179, 0.854], [1.883, 1.848, 1.909], [4.72, 2.889, 1.328], [3.529, 7.421, 1.158], [5.196, 3.461, 6.001], [1.133, 6.491, 0.144], [9.214, 7.369, 0.571], [0.383, 7.729, 5.765], [8.799, 4.955, 8.397], [2.021, 8.298, 3.457], [4.492, 9.233, 4.765], [9.062, 9.645, 6.796], [7.803, 2.499, 5.636], [1.372, 0.085, 7.181]], "O": [[3.649, 2.903, 3.478], [0.788, 6.491, 8.027], [8.086, 9.983, 1.664], [7.284, 8.043, 5.405], [10.196, 4.017, 1.846], [5.426, 6.009, 2.122], [0.178, 6.365, 2.942], [6.493, 0.092, 6.072], [7.358, 5.175, 5.774], [8.528, 0.313, 4.172], [8.275, 2.605, 2.974], [5.429, 9.27, 8.51], [2.825, 7.846, 6.672]], "Si": [[3.072, 3.072, 1.855], [0.199, 9.259, 7.161], [5.161, 0.262, 5.188], [9.451, 1.314, 9.573], [5.892, 7.716, 8.627], [0.308, 8.03, 10.372], [1.053, 0.5, 1.054], [5.244, 2.572, 2.974], [9.143, 10.02, 2.889], [6.676, 3.701, 5.267], [1.472, 5.607, 9.205], [4.576, 5.024, 8.744], [9.085, 7.129, 2.277], [8.614, 5.112, 6.741], [1.534, 6.818, 6.647], [7.561, 0.308, 0.371], [2.323, 1.041, 6.113], [1.681, 10.37, 8.923], [3.958, 6.682, 6.485], [0.645, 3.503, 5.276], [4.898, 0.182, 9.29], [1.046, 1.335, 3.409], [2.348, 3.824, 7.522], [3.051, 9.612, 3.941], [4.782, 2.352, 7.253], [0.5, 7.816, 4.021], [9.998, 3.731, 8.028], [8.736, 1.913, 4.372], [2.721, 6.03, 0.676], [5.253, 7.422, 1.224], [2.545, 8.647, 1.789], [8.76, 3.256, 1.592], [6.802, 5.139, 2.467], [7.983, 8.389, 6.772], [5.177, 10.246, 2.094], [0.914, 4.841, 2.654]], "Zr": [[3.648, 4.486, 4.807], [7.769, 0.918, 7.364], [5.909, 7.613, 4.073], [7.787, 6.067, 9.919], [6.234, 2.925, 10.324]]}}, "run_times": ["melt and quench on the learned potential PET-MAD-S 1.6 (with VASP's single points, to correct its pressure), 6 runs (100 atoms): 6,387 to 6,764 s each on 4 vCPUs (Intel Xeon).", "r²SCAN+rVV10 relaxation in VASP, 6 runs (100 atoms): 273 to 1,054 s each on 16 vCPUs (AMD EPYC, Intel Xeon).", "r²SCAN response to a field in VASP, 4 runs (100 atoms): 711 to 1,446 s each on 16 vCPUs (AMD EPYC, Intel Xeon).", "r²SCAN+rVV10 force constants in VASP, 4 runs (100 atoms): 343 to 691 s each on 16 vCPUs (AMD EPYC).", "r²SCAN+rVV10 elastic constants in VASP, 6 runs (100 atoms): 478 to 854 s each on 16 vCPUs (AMD EPYC, Intel Xeon).", "HSE06 levels in VASP, 4 runs (100 atoms): 100 to 153 s each on 16 vCPUs (AMD EPYC, Intel Xeon).", "r²SCAN optical spectrum in VASP, 4 runs (100 atoms): 325 to 552 s each on 16 vCPUs (AMD EPYC, Intel Xeon)."]}